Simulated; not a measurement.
{"material": "amorphous SiO₂/largely crystalline HfO₂ with an oxide layer of B", "family": "dipole layers between amorphous silica and largely crystalline hafnia", "design": {"dopant": "B", "codopant": null, "share": 50}, "added_cations_1e14_per_cm2": {"B": 7.26}, "method": "Learned potentials made this structure. NEP89 quenched the two films, and PET-MAD relaxed them, and then, with every mass set to 25 u, melted the middle of the stack at 5000 K, held it at 3200 K for 4.5 ps, cooled it to 1400 K in 9 ps and then to 100 K, and relaxed it. r²SCAN at 500 eV (PAW, Γ point, dipole correction) then relaxed it for up to 12 steps, towards 0.12 eV/Å. Atoms tagged 0 stayed where the potentials put them, and those tagged 2 moved as one body. A threshold shift is the vacuum step of a blank, which is the same stack with a layer of HfO₂, less this stack's.", "check_against_measurements": "This method missed its check: for six elements, differences between mean shifts were 0.32 V off, where 0.25 was allowed and predicting no change gives 0.44. That supports a large change's direction, and not its size. The other quantities are unchecked. No measured shift was compared for B.", "limits": "There is no silicon channel, gate metal or fixed charge, and the layer was put at the interface by hand. The potentials have no explicit long-range electrostatics. PET-MAD's energies favour large dipoles more than r²SCAN's do, so it probably exaggerates differences between layers. The slab's free faces can set its gap.", "note": "This is one small glass. Its step scatters by about 0.8 V from glass to glass, so only the mean of many is a prediction. A state's shares are as the DFT code divides it among the atoms, and another division would give other shares.", "caution": "Some of these results are doubtful; see the notes after them.", "zero_of_the_shifts": "The blank only adds HfO₂ to HfO₂, which should shift nothing, yet its vacuum step lies 0.26 ± 0.05 V from that of the stack with no layer, for an unknown cause. So the zero of these shifts is unsure by about that much, and those from the blank were mostly more negative than the measured ones. This layer's mean shift is negative from the blank and positive from the stack with no layer, so the calculation doesn't show which way it moves a threshold.", "threshold_shift_of_all_cells_V": {"mean": -0.07, "standard_error": 0.08, "cells": 127, "mean_from_the_stack_with_no_layer": 0.189}, "r2SCAN": {"vacuum_step_hafnia_less_silica_eV": -2.479, "slab_gap_eV": 3.3, "highest_filled_state_shares": {"O": 0.94, "Si": 0.01, "Hf": 0.02, "B": 0.04}, "lowest_empty_state_shares": {"O": 0.39, "Si": 0.0, "Hf": 0.61, "B": 0.0}, "threshold_shift_V": 0.986, "largest_force_left_eV_per_angstrom": 0.102, "dopants": {"B": {"effective_coordination_number": 2.96, "oxygen_bond_angstrom": 1.368, "share_of_its_oxygens_on_Si": 0.32, "share_of_its_oxygens_on_Hf": 0.59}}, "Si_O_Si_bridges": 43, "oxygens_on_one_Si": 10, "O_O_bonds": 0}, "HSE06_on_that_structure": {"vacuum_step_hafnia_less_silica_eV": -2.659, "slab_gap_eV": 4.403}, "structure_from_the_learned_potentials": {"cell_angstrom": [10.5, 10.5, 29.0], "elements": "O Si Si O O Si Si O O Si O O Si O O O O O Si O O O O O O O O O Si O O Si O O O Si Si O O O Si O O O Si O O Si O O Si Si Si O Si O O O O Si O O Si Si Si O Si Si O O O O Hf Hf O Hf Hf O O O Hf Hf O O O O O O O O O O Hf O O O Hf Hf Hf O O O O O O Hf O Hf O O O O O O O O O Hf Hf Hf O O O Hf O O O Hf O O Hf Hf Hf O O Hf O O Hf O O Hf O Hf O O B B B O B O O O O O B O B O O B O B", "tags": "10001011111010010011000010101010111011110000100001011100011010100010011012111211221212221212222112122111222112121122222121111112121121222211112211111111111111111111", "positions_angstrom": [[10.292, 0.228, 9.903], [2.773, 7.508, 6.232], [5.548, 6.995, 7.036], [3.584, 1.217, 7.977], [2.317, 1.211, 10.268], [3.217, 6.475, 8.742], [10.264, 4.183, 10.423], [0.826, 5.239, 13.858], [3.903, 9.351, 14.128], [4.407, 8.915, 12.645], [7.493, 2.596, 9.364], [2.497, 7.604, 7.831], [2.73, 9.55, 15.24], [8.548, 8.969, 6.074], [0.393, 4.509, 6.81], [0.226, 1.385, 14.678], [6.854, 7.806, 7.548], [10.115, 5.268, 9.173], [3.77, 1.358, 9.574], [3.154, 9.107, 11.599], [9.142, 8.653, 8.644], [6.147, 5.694, 6.274], [2.276, 0.732, 5.844], [8.913, 0.657, 7.611], [0.959, 4.771, 11.324], [10.33, 0.14, 5.466], [9.646, 8.172, 14.696], [8.212, 4.478, 7.518], [0.722, 1.412, 10.503], [4.796, 1.503, 5.694], [8.949, 3.771, 11.317], [2.027, 4.667, 6.764], [2.976, 6.837, 10.268], [8.645, 0.53, 13.427], [4.839, 0.287, 10.142], [0.05, 9.358, 9.064], [5.976, 3.356, 9.577], [5.156, 5.385, 13.898], [5.779, 9.801, 12.24], [0.352, 1.49, 12.073], [6.69, 4.342, 6.975], [7.545, 0.778, 5.35], [4.416, 7.71, 6.079], [2.776, 3.269, 6.354], [6.222, 0.344, 11.008], [5.593, 3.934, 8.117], [2.401, 5.958, 5.796], [9.656, 5.201, 7.626], [9.346, 6.672, 7.015], [6.737, 1.748, 11.683], [8.824, 0.057, 6.079], [1.598, 5.638, 12.537], [10.245, 0.644, 13.32], [0.978, 8.486, 10.029], [1.202, 10.078, 6.172], [2.55, 5.073, 8.252], [4.798, 6.534, 8.396], [7.359, 3.577, 13.34], [4.534, 2.731, 9.969], [6.364, 1.635, 6.107], [6.421, 4.221, 10.873], [6.475, 1.238, 7.69], [7.446, 3.275, 11.764], [3.366, 1.736, 6.461], [7.773, 1.135, 8.673], [0.888, 9.844, 7.762], [2.113, 7.983, 11.046], [8.456, 7.984, 7.34], [6.737, 3.186, 5.862], [1.364, 7.228, 12.255], [7.402, 0.06, 9.878], [1.851, 8.677, 5.578], [4.596, 3.122, 19.56], [4.682, 2.168, 23.224], [9.054, 10.235, 19.346], [7.278, 0.744, 18.382], [8.228, 4.131, 19.381], [2.931, 1.019, 23.648], [2.4, 5.962, 16.336], [6.399, 7.3, 19.601], [2.929, 10.085, 22.12], [6.434, 10.084, 22.119], [2.414, 0.625, 15.23], [4.681, 3.421, 21.642], [7.955, 0.63, 16.564], [6.434, 8.711, 23.589], [9.932, 8.71, 23.6], [8.192, 8.673, 21.637], [1.848, 2.896, 15.428], [2.929, 6.272, 23.649], [1.177, 6.664, 18.896], [4.682, 0.696, 21.833], [9.929, 4.83, 22.125], [8.181, 5.948, 21.829], [6.432, 1.019, 23.647], [9.657, 7.151, 19.956], [8.657, 6.946, 15.869], [4.681, 7.418, 23.221], [2.756, 5.448, 18.171], [1.173, 8.672, 21.637], [8.184, 3.423, 21.64], [8.334, 2.395, 18.732], [6.328, 4.519, 19.98], [6.588, 9.91, 20.008], [1.18, 0.699, 21.832], [2.928, 4.832, 22.127], [4.68, 5.946, 21.834], [1.052, 4.692, 15.711], [10.177, 4.869, 19.86], [6.433, 3.46, 23.595], [0.509, 9.672, 18.169], [8.184, 0.699, 21.829], [3.852, 7.175, 18.719], [0.268, 1.346, 19.111], [1.18, 3.421, 21.645], [2.927, 8.711, 23.589], [6.431, 6.27, 23.648], [8.184, 2.166, 23.222], [6.431, 4.832, 22.124], [5.923, 5.945, 18.16], [4.682, 8.671, 21.637], [3.129, 9.124, 16.764], [2.88, 4.513, 20.051], [8.181, 8.316, 19.435], [3.024, 1.941, 19.573], [1.397, 3.967, 17.88], [4.544, 4.47, 17.986], [8.183, 7.418, 23.22], [3.206, 5.454, 12.684], [9.927, 3.458, 23.598], [1.373, 2.906, 19.554], [4.937, 8.787, 19.467], [1.178, 7.419, 23.221], [6.455, 4.222, 15.368], [9.928, 6.267, 23.649], [9.932, 10.08, 22.122], [9.931, 1.015, 23.65], [1.179, 5.947, 21.833], [2.097, 8.585, 18.334], [5.683, 1.793, 18.696], [3.078, 9.563, 19.74], [7.258, 0.318, 14.803], [2.931, 3.461, 23.6], [1.18, 2.165, 23.227], [5.788, 7.267, 16.728], [9.858, 5.502, 16.271], [10.304, 0.12, 18.83], [4.36, 6.089, 13.07], [6.638, 3.201, 14.473], [5.84, 9.452, 17.689], [1.514, 1.652, 15.116], [6.197, 1.942, 14.675], [1.447, 8.57, 15.011], [6.449, 9.091, 15.38], [8.374, 8.033, 17.539], [0.354, 9.645, 13.236], [6.325, 5.403, 14.603], [0.278, 2.785, 9.762], [0.048, 6.246, 19.552], [7.27, 6.341, 14.61], [4.745, 7.342, 12.654], [6.003, 8.619, 16.565], [7.729, 5.284, 17.877], [0.296, 8.752, 14.288]]}, "structure_after_r2SCAN": {"cell_angstrom": [10.5, 10.5, 29.0], "elements": "O Si Si O O Si Si O O Si O O Si O O O O O Si O O O O O O O O O Si O O Si O O O Si Si O O O Si O O O Si O O Si O O Si Si Si O Si O O O O Si O O Si Si Si O Si Si O O O O Hf Hf O Hf Hf O O O Hf Hf O O O O O O O O O O Hf O O O Hf Hf Hf O O O O O O Hf O Hf O O O O O O O O O Hf Hf Hf O O O Hf O O O Hf O O Hf Hf Hf O O Hf O O Hf O O Hf O Hf O O B B B O B O O O O O B O B O O B O B", "tags": "10001011111010010011000010101010111011110000100001011100011010100010011012111211221212221212222112122111222112121122222121111112121121222211112211111111111111111111", "positions_angstrom": [[10.32, 0.244, 9.894], [2.773, 7.508, 6.232], [5.548, 6.995, 7.036], [3.584, 1.217, 7.977], [2.366, 1.187, 10.262], [3.217, 6.475, 8.742], [10.341, 4.2, 10.421], [1.219, 5.087, 13.896], [4.02, 9.33, 14.124], [4.473, 8.941, 12.613], [7.506, 2.6, 9.356], [2.497, 7.604, 7.831], [2.9, 9.561, 15.273], [8.548, 8.969, 6.074], [0.393, 4.509, 6.81], [0.374, 1.4, 14.668], [6.854, 7.806, 7.548], [10.115, 5.268, 9.173], [3.807, 1.366, 9.565], [3.184, 9.122, 11.608], [9.142, 8.653, 8.644], [6.147, 5.694, 6.274], [2.276, 0.732, 5.844], [8.913, 0.657, 7.611], [1.052, 4.777, 11.325], [10.33, 0.14, 5.466], [9.813, 8.19, 14.77], [8.212, 4.478, 7.518], [0.779, 1.41, 10.485], [4.796, 1.503, 5.694], [9.015, 3.789, 11.3], [2.027, 4.667, 6.764], [2.985, 6.852, 10.265], [8.8, 0.548, 13.376], [4.894, 0.308, 10.119], [0.05, 9.358, 9.064], [5.996, 3.37, 9.574], [5.404, 5.548, 13.891], [5.824, 9.85, 12.226], [0.481, 1.476, 12.067], [6.69, 4.342, 6.975], [7.545, 0.778, 5.35], [4.416, 7.71, 6.079], [2.776, 3.269, 6.354], [6.267, 0.376, 11.0], [5.593, 3.934, 8.117], [2.401, 5.958, 5.796], [9.656, 5.201, 7.626], [9.346, 6.672, 7.015], [6.797, 1.773, 11.681], [8.824, 0.057, 6.079], [1.821, 5.584, 12.513], [10.403, 0.638, 13.321], [0.968, 8.495, 10.076], [1.202, 10.078, 6.172], [2.55, 5.073, 8.252], [4.798, 6.534, 8.396], [7.418, 3.629, 13.308], [4.558, 2.743, 9.983], [6.364, 1.635, 6.107], [6.467, 4.245, 10.855], [6.475, 1.238, 7.69], [7.506, 3.306, 11.734], [3.366, 1.736, 6.461], [7.773, 1.135, 8.673], [0.888, 9.844, 7.762], [2.136, 7.992, 11.066], [8.456, 7.984, 7.34], [6.737, 3.186, 5.862], [1.499, 7.177, 12.31], [7.443, 0.066, 9.882], [1.851, 8.677, 5.578], [5.175, 3.441, 19.652], [5.35, 2.524, 23.306], [9.53, 10.632, 19.257], [7.759, 1.036, 18.312], [8.858, 4.381, 19.404], [3.599, 1.376, 23.73], [2.995, 5.976, 16.244], [7.025, 7.626, 19.768], [3.596, 10.441, 22.203], [7.102, 10.44, 22.201], [2.545, 0.625, 15.271], [5.349, 3.777, 21.724], [8.195, 0.913, 16.432], [7.102, 9.067, 23.671], [10.6, 9.066, 23.682], [8.86, 9.029, 21.719], [1.887, 2.834, 15.735], [3.597, 6.628, 23.731], [1.773, 6.981, 18.908], [5.35, 1.052, 21.915], [10.597, 5.186, 22.207], [8.849, 6.305, 21.911], [7.1, 1.375, 23.729], [10.303, 7.523, 20.018], [8.948, 6.974, 16.05], [5.349, 7.774, 23.303], [3.345, 5.764, 18.111], [1.841, 9.028, 21.719], [8.852, 3.779, 21.722], [8.814, 2.715, 18.609], [6.987, 4.816, 20.063], [7.193, 10.237, 20.065], [1.848, 1.056, 21.914], [3.596, 5.188, 22.209], [5.348, 6.302, 21.916], [1.488, 4.771, 15.788], [10.786, 5.217, 19.92], [7.101, 3.816, 23.677], [1.166, 10.178, 18.451], [8.851, 1.055, 21.911], [4.444, 7.491, 18.805], [0.695, 1.809, 19.42], [1.848, 3.777, 21.727], [3.595, 9.068, 23.671], [7.099, 6.627, 23.73], [8.851, 2.522, 23.305], [7.099, 5.189, 22.206], [6.498, 6.244, 18.388], [5.35, 9.027, 21.719], [3.398, 9.187, 16.796], [3.51, 4.876, 20.114], [8.79, 8.669, 19.493], [3.598, 2.274, 19.687], [1.973, 4.289, 17.987], [5.144, 4.782, 18.09], [8.851, 7.774, 23.302], [3.449, 5.437, 12.6], [10.595, 3.814, 23.681], [1.987, 3.288, 19.673], [5.539, 9.09, 19.581], [1.846, 7.775, 23.304], [6.542, 4.219, 15.369], [10.596, 6.623, 23.732], [10.599, 10.436, 22.205], [10.599, 1.371, 23.732], [1.847, 6.303, 21.916], [2.623, 8.928, 18.549], [6.207, 2.061, 18.824], [3.724, 9.912, 19.882], [7.4, 0.461, 14.738], [3.599, 3.817, 23.682], [1.848, 2.522, 23.309], [6.443, 7.492, 16.893], [10.366, 5.698, 16.361], [10.821, 0.587, 18.991], [4.566, 6.134, 13.011], [6.688, 3.245, 14.428], [6.283, 9.713, 17.751], [1.611, 1.632, 15.224], [6.219, 1.985, 14.593], [1.614, 8.581, 15.1], [6.606, 9.283, 15.398], [8.934, 8.29, 17.633], [0.526, 9.641, 13.296], [6.535, 5.441, 14.66], [0.348, 2.797, 9.765], [0.644, 6.584, 19.59], [7.564, 6.28, 14.804], [4.871, 7.391, 12.549], [6.41, 8.851, 16.647], [8.3, 5.594, 17.949], [0.463, 8.765, 14.365]]}, "notes_on_the_results": {"known_limit": "The melt's height was fixed by an assumed volume for each oxide, mostly near its crystal's, so the added thickness largely repeats that input, and says little about which volumes suit a glass. Also, the blank's own HfO₂ opens about two Si–O–Si bridges a cell, and leaves about four more oxygens on one Si, so a gain in bridges against the blank needn't mean that a layer makes any. "}, "run_times": ["melt and quench of 2 cells with the learned potential PET-MAD, 64 runs (164 atoms): 2,351 to 4,803 s each on 4 vCPUs (AMD EPYC, Intel Xeon).", "r²SCAN relaxation, 128 runs (164 atoms): 96 to 655 s each on 16 vCPUs (AMD EPYC, Intel Xeon).", "HSE06 single point, 4 runs (164 atoms): 414 to 902 s each on 16 vCPUs (AMD EPYC, Intel Xeon)."]}